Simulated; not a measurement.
{"formula": "La2In3Sn3", "space_group": "Pmmm", "property": "relaxed structure and formation energy", "method": {"name": "r²SCAN", "program": "dft", "known_error": "On alloys and other crystals with few anions or none in our tests, it missed measured formation enthalpies by 0.05 eV per atom and volumes by 1.5% on average. Its competing phases and elements may have used any of our builds. Put on one zero, their energies agreed within 0.13 meV per atom in nine of ten, but about one magnetic run in fifty ended in another state."}, "notes": ["A learned potential took the relaxation's first steps, and DFT finished it. No distortion of lower symmetry was looked for, except any that an order of spins or orbitals brings, so the crystal may be unstable against one.", "The values with spin–orbit coupling rest on a further run, with no atom moved. All the others leave it out.", "The hull is built from a list of measured and predicted phases of these elements, in the same method. Most of those were relaxed by a learned potential and then loosely by DFT, which in a few left the potential's cell as it was.", "The states at the Fermi level are averaged over about 0.1 eV.", "A label such as In1 counts that element's sites, in the structure's order.", "The formation energy is relative to double hcp La, tetragonal In and grey Sn.", "r²SCAN puts grey tin, the reference for Sn, about 0.1 eV per atom too far below white tin, the metal (against the real difference in Mehl et al., arXiv:2010.07168). So a metal's formation energy can be about 0.1 eV too high for each Sn atom, as our fit to measured intermetallics also finds, with a wide scatter. That changes its energy above the hull only where elemental Sn is a competing phase."], "structure": {"cell": {"a": 4.684, "b": 4.805, "c": 9.726}, "sites": [["La", "2q", 0, 0, 0.255], ["In", "1b", 0.5, 0, 0], ["In", "1e", 0, 0.5, 0], ["In", "1g", 0, 0.5, 0.5], ["Sn", "1d", 0.5, 0, 0.5], ["Sn", "2t", 0.5, 0.5, 0.2459]], "relaxed_in": "r²SCAN", "before_relaxation": {"source": "a guess, made by putting other elements into a structure that a learned potential had relaxed, and scaling its cell", "space_group": "Pmmm", "cell": {"a": 4.707, "b": 4.81, "c": 9.75}, "sites": [["La", "2q", 0, 0, 0.2542], ["In", "1b", 0.5, 0, 0], ["In", "1e", 0, 0.5, 0], ["In", "1g", 0, 0.5, 0.5], ["Sn", "1d", 0.5, 0, 0.5], ["Sn", "2t", 0.5, 0.5, 0.246]]}}, "values": {"formation_energy_eV_per_atom": -0.6, "energy_above_hull_meV_per_atom": 0, "cohesive_energy_eV_per_atom": 3.71, "band_gap_eV": 0.0, "states_at_fermi_level_per_eV_per_atom": 0.47, "unenhanced_sommerfeld_coefficient_mJ_per_K2_per_mol_of_atoms": 1.1, "density_g_per_cm3": 7.42, "volume_Å3_per_atom": 27.37, "magnetic_order": "none", "formation_energy_with_spin_orbit_eV_per_atom": -0.603, "band_gap_with_spin_orbit_eV": 0.0, "states_at_fermi_level_with_spin_orbit_per_eV_per_atom": 0.46, "dimensions_of_bonding": 3, "is_polar": false, "nearest_neighbours_Å": {"La–Sn": 3.34, "In–Sn": 3.35, "In–In": 3.36}, "neighbours": {"La": "6 Sn (2 at 3.34 and 4 at 3.36 Å) and 6 In (2 at 3.38, 2 at 3.41 and 2 at 3.45 Å) [cuboctahedron]", "In1": "4 In at 3.36 Å, 4 Sn at 3.39 Å and 4 La at 3.41 Å [cuboctahedron]", "In2": "4 Sn at 3.35 Å, 4 In at 3.36 Å and 4 La at 3.45 Å", "In3": "8 Sn (4 at 3.36 and 4 at 3.40 Å) and 4 La at 3.38 Å", "Sn1": "4 La at 3.34 Å, 4 In at 3.36 Å and 4 Sn at 3.45 Å [cuboctahedron]", "Sn2": "6 In (2 at 3.35, 2 at 3.39 and 2 at 3.40 Å), 4 La at 3.36 Å and 2 Sn at 3.45 Å [cuboctahedron]"}, "lowest_mixture_of_other_formulas": [{"formula": "LaIn2Sn", "space_group": "P4/mmm", "share_of_atoms": 0.5, "formation_energy_eV_per_atom": -0.601, "structure_is_from": "Alexandria"}, {"formula": "LaInSn2", "space_group": "P4/mmm", "share_of_atoms": 0.5, "formation_energy_eV_per_atom": -0.595, "structure_is_from": "OQMD"}], "energy_above_that_mixture_meV_per_atom": -2}, "notes_on_the_results": {"notes": ["No moments survive from a start with parallel spins."]}, "run_times": {"relaxation_and_ground_state": ["The learned potential PET-MAD, first guess at the structure, which DFT may not use (8 atoms): 15 s on 4 vCPUs (AMD EPYC).", "r²SCAN single point, 4 runs (8 atoms): from 11 s (144 k-points, light settings) to 27 s (432 k-points) on 4 vCPUs (AMD EPYC), summing to 71 s.", "r²SCAN relaxation, 2 runs (8 atoms): 11 s (180 k-points, 5 steps) and 17 s (432 k-points, 4 steps) on 16 vCPUs (AMD EPYC).", "r²SCAN single point with band energies (8 atoms, 196 k-points, bands at 207 k-points): 10 s on 16 vCPUs (AMD EPYC).", "r²SCAN single point with density of states (8 atoms, 108 k-points, 864-point k-mesh for the density of states): 12 s on 16 vCPUs (AMD EPYC).", "r²SCAN+SOC single point with density of states (8 atoms, 108 k-points, 864-point k-mesh for the density of states): 33 s on 16 vCPUs (AMD EPYC).", "Together these used 28 vCPU-minutes."]}}